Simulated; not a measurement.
{"molecule": "SiBr4", "what": "The cross section and rate for the ionisation of silicon tetrabromide by electrons, with its polarisability, in the gas", "formula": "Br4Si", "about": "Each species is calculated as one molecule in vacuum, in its lowest form found. Molecules are chosen to fill series, and some have never been made.", "series": ["The ions of MBr4, in the gas", "The ions of SiBr3X, in the gas", "The ions of SiX4, in the gas", "The ions of SiH₄₋ₙBrₙ, in the gas", "The ions of SiMe₄₋ₙBrₙ, in the gas", "The ions of SiF₄₋ₙBrₙ, in the gas", "The ions of SiCl₄₋ₙBrₙ, in the gas", "The ions of SiBrₙ, in the gas", "The ions of SiBr₄₋ₙIₙ, in the gas", "The ions of SiBr₄₋ₙ(NMe2)ₙ, in the gas", "The ions of SiBr₄₋ₙ(OMe)ₙ, in the gas"], "method": {"structure": "The lowest form found of the neutral, a singlet, from starts that the learned potential OrbMol-v2 proposed. It was relaxed in ωB97X-D3(BJ), in PySCF.", "cross_section": "The binary-encounter-Bethe (BEB) model of Kim and Rudd (Phys. Rev. A 50, 3954), a formula with no fitted constant, on the binding and kinetic energies of Hartree–Fock orbitals from PySCF 2.15.1. Those are in def2-TZVP. The level with the largest share (94%) of the orbital that ωB97X-D3(BJ)'s ion lacks is moved to ωB97M-V's vertical ionisation energy, as is any that lies above that, and the others keep Hartree–Fock's energies, which are often too deep. The rates depend strongly on those levels, so they're rougher than the peak. It's the total over all the ions that a collision gives, but leaves out excitation followed by autoionisation. Orbitals of like energies are listed together. Atoms beyond Ne have that basis uncontracted, and SBKJC core potentials, after Huo and Kim (Chem. Phys. Lett. 319, 576). Ionisation from those cores is left out.", "on_G₀W₀'s_levels": "The same sum, on ωB97X-D3(BJ)'s orbitals in that basis, with their binding energies from PySCF's G₀W₀ (density-fitted, by analytic continuation), and with no level moved. Each estimates a band of the photoelectron spectrum, without spin–orbit coupling, though beyond about 20 eV a real band often breaks up into satellites. Levels that DFT puts deeper than 40 eV only keep DFT's energies, and are marked so. A level's make-up is Löwdin's, in the free atoms' orbitals.", "dipole_and_polarisability": "ωB97M-V without its VV10 term, in PySCF, with all electrons in x2c-TZVPPall and diffuse functions. The polarisability is the electronic part alone, from the dipole in small static fields."}, "checks_against_measurements": ["On 13 measured peak cross sections of main-group molecules (etchants, CO2 and halides of Si, Ga, Ge and Sn), BEB on Hartree–Fock's levels is off by a mean of 1.54 Å² (20.6%), and it misses the limits that were set beforehand (20% in values, 50% in their differences, and 85% of those with the right sign). Its mean signed error is -9.8%, and its largest is 3.71 Å². Its differences between related molecules are 38% off, and 10 of the 11 that are clearly not zero have the right sign. On those 13, BEB on G₀W₀'s levels is off by 22.7%, and misses the limits too. On 7 more (alcohols, oxides of nitrogen and C2H2), which are too few to judge, the two are off by 12.5% and 20.6%, or 16.1% and 19.5% with a rough value for SiMe4.", "The rates, and the cross sections away from the peak, aren't checked.", "On 240 measured photoelectron bands up to 20 eV, of 50 small closed-shell molecules with no metal (matched in order), G₀W₀ is off by a mean of 0.24 eV (1.6%) and at most 1.0 eV, which passes the limit of 3% that was set beforehand. On 58 measured first bands of closed shells, many with heavy atoms, G₀W₀ is off by a mean of 0.15 eV (1.3%) and at most 0.5 eV, which passes the limit of 3% that was set beforehand. Radicals' aren't checked.", "On 16 measured polarisabilities (of hydrides, halides, three metallocenes and OsO4), ωB97M-V is off by a mean of 0.31 Å³ (3.6%), which passes the limit of 6% that was set beforehand, as do its trends. Its mean signed error is -2.2%, and its largest is 0.93 Å³. Its differences between related molecules are 11% off, and 23 of the 23 that are clearly not zero have the right sign."], "vertical_ionisation_energy_eV": {"ωB97M-V": 10.78, "PBE0-D3(BJ)": 10.3, "r²SCAN-D4": 10.04, "B2GP-PLYP-D3(BJ)": 10.6, "CCSD(T)": 10.81}, "Hartree–Fock_orbitals_[binding_eV,kinetic_eV,electrons]": [[11.5, 19.5, 6, "moved to the ionisation energy"], [12.3, 18.8, 6], [12.8, 17.0, 4], [14.9, 16.5, 6], [18.8, 14.4, 2], [28.7, 13.5, 6], [30.2, 10.6, 2]], "BEB_cross_section_Å²": {"12 eV": 0.526, "15 eV": 3.1, "20 eV": 7.87, "30 eV": 13.5, "50 eV": 17.5, "70 eV": 17.8, "100 eV": 16.6, "200 eV": 12.4, "500 eV": 6.95, "1000 eV": 4.13}, "its_peak": {"eV": 63, "Å²": 17.8}, "BEB_rate_coefficient_for_Maxwellian_electrons_m³_per_s": {"kT = 2 eV": {"value": 4.3e-16, "with_the_methods'_highest_and_lowest_ionisation_energies": [4.3e-16, 6e-16]}, "kT = 3 eV": {"value": 4e-15, "with_the_methods'_highest_and_lowest_ionisation_energies": [3.9e-15, 4.9e-15]}, "kT = 5 eV": {"value": 2.7e-14, "with_the_methods'_highest_and_lowest_ionisation_energies": [2.7e-14, 3.1e-14]}, "kT = 10 eV": {"value": 1.4e-13, "with_the_methods'_highest_and_lowest_ionisation_energies": [1.4e-13, 1.5e-13]}}, "on_G₀W₀'s_levels": {"G₀W₀_levels_[binding_eV,kinetic_eV,electrons,make-up]": [[10.9, 19.8, 6, "100% Br 4p"], [11.6, 19.0, 6, "98% Br 4p"], [12.1, 17.1, 4, "98% Br 4p"], [14.1, 16.5, 6, "72% Br 4p, 20% Si 3p"], [17.5, 14.4, 2, "50% Br 4p, 27% Si 3s"], [24.7, 13.7, 6, "86% Br 4s"], [25.8, 10.6, 2, "74% Br 4s, 22% Si 3s"]], "BEB_cross_section_Å²": {"12 eV": 0.573, "15 eV": 3.75, "20 eV": 8.88, "30 eV": 15.0, "50 eV": 19.1, "70 eV": 19.3, "100 eV": 17.9, "200 eV": 13.3, "500 eV": 7.41, "1000 eV": 4.39}, "its_peak": {"eV": 61, "Å²": 19.4}, "BEB_rate_coefficient_for_Maxwellian_electrons_m³_per_s": {"kT = 2 eV": 5e-16, "kT = 3 eV": 4.6e-15, "kT = 5 eV": 3e-14, "kT = 10 eV": 1.5e-13}, "agreement": "Its first level, at 10.91 eV, is within 1% of ωB97M-V's vertical ionisation energy without its spin–orbit shift. Its peak is 9% above that on Hartree–Fock's levels, and its rate at kT = 3 eV is 15% above theirs."}, "in_ωB97M-V": {"dipole_moment_D": 0.0, "mean_polarisability_Å³": 16.1}, "atoms_in_ωB97X-D3(BJ)_Å": "Si 0.000 0.000 0.000; Br 0.516 -2.118 0.084; Br 0.071 0.683 -2.070; Br 1.423 1.144 1.194; Br -2.012 0.290 0.790", "run_times": ["ωB97X-D3(BJ) relaxations of a neutral species, with its vibrations, and its single points in four functionals and with spin–orbit coupling, and its ions at that structure, its Hartree–Fock orbitals and its dipole in small fields, in PySCF (5 atoms): 689 s on 8 vCPUs (AMD EPYC).", "ωB97X-D3(BJ) single points of a neutral and its cation, with the neutral's Hartree–Fock orbitals and G0W0 levels, in PySCF (5 atoms): 178 s on 4 vCPUs (Intel Xeon)."]}